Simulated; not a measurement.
{"formula": "B6C", "space_group": "R-3m", "property": "surface energy and work function", "of": {"face": "(1 0 -1 4)", "termination": "B, with 2 B at 0.08 Å beneath it as cut"}, "method": {"name": "r²SCAN on a slab", "program": "dft", "known_error": "In our r²SCAN tests, work functions were 0.2 eV too low on average and up to 0.7 (37 faces of 16 crystals), and five elements' mean surface energies within 21% of measurement; compounds' are untested."}, "notes": ["The surface stress is rough: in our test on one face of a metal, it went from 0.8 to 1.9 N/m with the mesh and the thickness.", "The cut breaks 26.2 B–B (1.70 to 1.80 Å) bonds per nm², for the two new faces together.", "The slab is bare and stoichiometric. A learned potential (PET-OMat) chose its cut and starting positions, from which r²SCAN relaxed it. A reconstruction may have been missed, and no other thickness was tried."], "structure": {"cell": {"a": 5.541, "c": 12.218}, "sites": [["B", "18h", 0.1125, 0.8875, 0.3886], ["B", "18h", 0.1601, 0.8399, 0.1409], ["C", "6c", 0, 0, 0.1307]], "relaxed_in": "r²SCAN", "starting_structure": "a calculated one from the Open Quantum Materials Database", "slab": {"atoms": 70, "thickness_A": 12.9, "surface_cell": {"a": 5.54, "b": 7.58, "gamma": 90.0}}}, "values": {"surface_energy_J_per_m2": 2.71, "work_function_eV": 4.93, "tensile_surface_stress_averaged_over_directions_N_per_m": -4.1, "outer_atoms_move_out_from_slab_middle_A": {"B": -0.5}}, "ground_state": {"method": "r²SCAN", "program": "dft", "energy_above_hull_meV_per_atom": 54, "magnetic_order": "none"}, "run_times": {"this_property": ["The learned potential PET-OMat, first guess at the structure, which DFT may not use (14 atoms): 11 s on 4 vCPUs (Intel Xeon).", "The learned potential PET-OMat, screening and relaxations of candidate slabs, 3 runs (at most 112 atoms): from 1.8 min (1 face) to 8.0 min (12 faces) on 16 vCPUs (AMD EPYC), summing to 12 min.", "r²SCAN relaxation in a fixed cell, 4 runs (cell with vacuum): from 9 s (42 atoms, 49 k-points, 5 steps) to 74 s (84 atoms, 28 k-points, 10 steps) on 16 vCPUs (AMD EPYC), summing to 2.2 min.", "r²SCAN single point, 8 runs: from 10 s (14 atoms, 1,815 k-points) to 83 s (84 atoms, 66 k-points, cell with vacuum) on 16 vCPUs (AMD EPYC), summing to 4.3 min.", "Together these used 5.0 vCPU-hours.", "These runs were for 4 cuts of its faces together."]}}